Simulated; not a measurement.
{"formula": "Ba2InSn2", "space_group": "C2/m", "property": "plasma frequency and Fermi velocity", "method": {"name": "r²SCAN", "program": "The DFT code and BoltzTraP2 26.3.1", "known_error": "In our tests on 28 metals, its plasma frequencies missed the measured ones by 13% in the median and were mostly too high, most of all in the magnets Fe and FeSn, at 1.7 and 2.6 times the measured."}, "notes": ["BoltzTraP2 interpolated the bands from 3466 irreducible k-points. The sums over the Fermi surface are at 300 K, without spin–orbit coupling. The plasma frequency is Drude's, unscreened. All electrons are taken to have one mean free path λ, which isn't calculated. Correlations that make electrons heavier are left out."], "caution": "Some of these results are doubtful; see the notes after them.", "structure": {"cell": {"a": 13.126, "b": 5.087, "c": 12.117, "beta": 117.13}, "sites": [["Ba", "4i", 0.0015, 0, 0.1657], ["Ba", "4i", 0.1801, 0, 0.6069], ["In", "4i", 0.3029, 0, 0.1523], ["Sn", "4i", 0.3377, 0, 0.9252], ["Sn", "4i", 0.4737, 0, 0.6095]], "relaxed_in": "r²SCAN", "starting_structure": "a calculated one from the Alexandria database"}, "values": {"plasma_frequency_eV": 1.21, "rms_fermi_velocity_1e5_m_per_s": 3.5, "resistivity_times_mean_free_path_1e-16_ohm_m2": 126, "lowest_plasma_frequency_eV": 0.93, "highest_plasma_frequency_eV": 1.53, "resistivity_times_mean_free_path_along_best_axis_1e-16_ohm_m2": 88.9, "resistivity_times_mean_free_path_along_worst_axis_1e-16_ohm_m2": 186}, "ground_state": {"method": "r²SCAN", "program": "dft", "energy_above_hull_meV_per_atom": 34, "magnetic_order": "none"}, "notes_on_the_results": {"notes": ["The plasma frequency is 1.53 eV along b, 1.08 along c and 0.93 normal to the bc plane, with a root mean square of 1.21. On their own k-mesh, these sums have 0.16 states per eV and atom at the Fermi level.", "The resistivity times λ is 88.9 × 10⁻¹⁶ Ω m² along b, 139 at 4° from c and 186 at 4° from the normal to the bc plane, with a harmonic mean of 126.", "In this method it has few carriers, whose number rests on a slight overlap of the bands, so these figures are only rough."]}, "run_times": {"this_property": ["r²SCAN single point with band energies, 10 runs (10 atoms, 128 k-points): from 14 s (bands at 69 k-points) to 72 s (bands at 1,733 k-points) on 16 vCPUs (AMD EPYC), summing to 5.8 min.", "BoltzTraP2, band interpolation and Boltzmann transport, 4 runs (10 atoms, 5 bands): from 2 s (69 irreducible k-points) to 7 s (1,234 irreducible k-points) on 4 vCPUs (Intel Xeon), summing to 14 s.", "BoltzTraP2, band interpolation and Boltzmann transport (10 atoms, 5 bands, 3,466 irreducible k-points): 43 s on 32 vCPUs (Intel Xeon).", "Together these used 1.9 vCPU-hours."]}}